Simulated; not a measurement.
{"formula": "PtO", "space_group": "P4_2/mmc", "property": "surface energy and work function", "of": {"face": "(1 0 1)", "termination": "O, with 2 Pt at 0.67 Å beneath it as cut"}, "method": {"name": "r²SCAN on a slab", "program": "dft", "known_error": "In our r²SCAN tests, work functions were 0.2 eV too low on average and up to 0.7 (37 faces of 16 crystals), and five elements' mean surface energies within 21% of measurement; compounds' are untested."}, "notes": ["The surface stress is rough: in our test on one face of a metal, it went from 0.8 to 1.9 N/m with the mesh and the thickness.", "The cut breaks 10.4 Pt–O (2.04 Å) bonds per nm², for the two new faces together.", "The slab is bare and stoichiometric. A learned potential (PET-OMat) chose its cut and starting positions, from which r²SCAN relaxed it. A reconstruction may have been missed, and no other thickness was tried.", "The values leave out spin–orbit coupling."], "caution": "The crystal's structure or ground state is in some doubt; see the notes after the results.", "structure": {"cell": {"a": 3.125, "c": 5.276}, "sites": [["Pt", "2c", 0, 0.5, 0], ["O", "2e", 0, 0, 0.25]], "relaxed_in": "r²SCAN", "starting_structure": "a calculated one from the Materials Project", "slab": {"atoms": 24, "thickness_A": 16.1, "surface_cell": {"a": 3.12, "b": 6.13, "gamma": 90.0}}}, "values": {"surface_energy_J_per_m2": 1.15, "work_function_eV": 5.56, "tensile_surface_stress_averaged_over_directions_N_per_m": 2.7, "outer_atoms_move_out_from_slab_middle_A": {"O": -0.05}}, "ground_state": {"method": "r²SCAN", "program": "dft", "energy_above_hull_meV_per_atom": 106, "magnetic_order": "none"}, "notes_on_the_results": {"notes": ["The remaining notes are on the crystal's structure and ground state.", "The ground state's bands, in r²SCAN, touch or overlap only slightly, and that functional can close a real gap.", "Spin–orbit coupling takes the ground state's density of states at the Fermi level from 0.12 to 0.10 per eV per atom."]}, "run_times": {"this_property": ["The learned potential PET-OMat, first guess at the structure, which DFT may not use (4 atoms): 7 s on 4 vCPUs (AMD EPYC).", "The learned potential PET-OMat, screening and relaxations of candidate slabs, 4 runs (at most 112 atoms): from 41 s (1 face) to 5.0 min (12 faces) on 16 vCPUs (AMD EPYC), summing to 7.8 min.", "r²SCAN relaxation in a fixed cell, 3 runs (cell with vacuum): from 29 s (24 atoms, 72 k-points, 6 steps) to 65 s (56 atoms, 35 k-points, 6 steps) on 16 vCPUs (AMD EPYC), summing to 2.4 min.", "r²SCAN single point, 4 runs: from 15 s (8 atoms, 2,310 k-points) to 75 s (56 atoms, 77 k-points, cell with vacuum) on 16 vCPUs (AMD EPYC), summing to 2.8 min.", "r²SCAN single point, 2 runs: 31 s (8 atoms, 2,268 k-points) and 34 s (4 atoms, 4,050 k-points) on 4 vCPUs (AMD EPYC).", "Together these used 3.5 vCPU-hours.", "These runs were for 3 cuts of its faces together."]}}